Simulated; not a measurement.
{"formula": "Pd3ZnSb8", "space_group": "R-3", "property": "Bader charges", "method": {"name": "r²SCAN, with Bader's analysis of the density", "program": "our DFT code", "known_error": "In our tests on over 100 crystals, our DFT code's and VASP's mean charges of an element differed by 0.01 e in the median, and by about 0.3 e at most, in perchlorates, where our DFT code's match a calculation with all the electrons."}, "notes": ["Sites are numbered by element in the order of the structure's list, and are given only where an element's atoms differ by 0.05 e or more.", "A Bader charge is not an oxidation state: in a salt it's usually smaller, and in an alloy it also counts how the atoms share the space.", "Our own script averages the atoms' charges, and gives any maximum of the density on a bond between two like atoms of a non-metal or metalloid to those atoms.", "Electrons between the atoms, as in an electride, count as an atom's unless the density has a maximum there.", "The values leave out spin–orbit coupling."], "values": {"mean_charges_e": {"Pd": -0.54, "Zn": 0.16, "Sb": 0.18}, "charges_of_unlike_sites_e": {"Sb1": 0.26, "Sb2": 0.16}, "mean_basin_volumes_Å3": {"Pd": 19.9, "Zn": 16.0, "Sb": 26.0}}, "structure": {"cell": {"a": 9.251, "c": 11.467}, "sites": [["Pd", "9d", 0.5, 0, 0.5], ["Zn", "3b", 0, 0, 0.5], ["Sb", "6c", 0, 0, 0.125], ["Sb", "18f", 0.0025, 0.257, 0.6279]], "relaxed_in": "r²SCAN", "starting_structure": "a calculated one, made by putting other elements into a structure from the Materials Project or the Crystallography Open Database and relaxing it with the learned potential PET-OMat"}, "ground_state": {"method": "r²SCAN", "program": "our DFT code", "energy_above_hull_meV_per_atom": 64, "magnetic_order": "none"}, "run_times": {"this_property": ["Our DFT code, r²SCAN single point with Bader charges (12 atoms, 324 k-points): 15 s on 16 vCPUs (AMD EPYC)."]}}